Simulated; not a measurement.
{"formula": "CaV4O10", "space_group": "Pmm2", "property": "altermagnetism and spin splitting", "method": {"name": "r²SCAN+U (U = 1 eV on V)", "program": "dft", "known_error": "Its classing of a given order agreed with a second analysis for all 137 antiferromagnets in our tests, so it is as sure as the calculated order and structure."}, "notes": ["The remaining notes are on the crystal's structure and ground state.", "r²SCAN+U can choose the wrong magnetic order, or give one to a crystal that really has none.", "A U can give moments to a compound with one d electron that really has none, as it does the metal SrVO₃, and VO₂, whose ions really pair."], "caution": "The crystal's structure or ground state is in some doubt; see the notes after the results.", "values": {"is_altermagnet": false, "largest_spin_moment_within_a_sphere_μB": 0.69, "best_other_order_less_best_altermagnet_meV_per_magnetic_atom": -5.2}, "structure": {"cell": {"a": 3.578, "b": 11.289, "c": 4.816}, "sites": [["Ca", "1a", 0, 0, 0], ["V", "2g", 0, 0.3492, 0.2222], ["V", "2h", 0.5, 0.1552, 0.462], ["O", "1b", 0, 0.5, 0.3279], ["O", "1c", 0.5, 0, 0.3097], ["O", "2g", 0, 0.1768, 0.3204], ["O", "2g", 0, 0.3504, 0.8956], ["O", "2h", 0.5, 0.1274, 0.7976], ["O", "2h", 0.5, 0.3217, 0.3344]], "relaxed_in": "r²SCAN+U (U = 1 eV on V)", "starting_structure": "a calculated one from the Alexandria database"}, "ground_state": {"method": "r²SCAN+U", "program": "dft", "energy_above_hull_meV_per_atom": 37, "magnetic_order": "antiferromagnetic"}, "notes_on_the_results": {"notes": ["In the calculated order, spins are opposed in all of the V2–V2 pairs at 3.50 Å and in all at 3.58 Å. An element's sites are numbered as they come in the structure. The real crystal's pattern can be another.", "It isn't an altermagnet, since a translation takes one spin's atoms to the other's, which makes the two spins' bands the same at every k-point. Of the orders that were searched, the best altermagnet lies 5.2 meV per magnetic atom higher. That compares the best order of each sort on the structure and k-points of the search's rougher runs, and so leaves out what each gains by relaxing.", "The remaining notes are on the crystal's structure and ground state.", "Learned potentials relaxed some other structures of this formula and put them higher, and DFT didn't calculate them, so one may still be lower."]}}